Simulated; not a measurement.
{"formula": "Sr2Pd4InSn", "space_group": "P-3m1", "property": "orbital make-up of the electronic states", "method": {"name": "r²SCAN, with Löwdin's projections of the states", "program": "our DFT code", "known_error": "In our tests on 61 crystals, our DFT code and VASP agreed within 0.05 eV on a centre and 1 point on a share nine times in ten, but another choice of orbitals often changes a share by 10 to 60% of itself, and typically moves a centre by 0.1 eV, or by 0.3 for an early metal's d and 0.7 for a metal's p."}, "notes": ["Our DFT code projects the states on free atoms' orbitals, made orthogonal by Löwdin's method, and our own script averages over energy, so counts and shares are approximate.", "A shell's centre is the mean energy of the middle 80% of its filled states, over all its element's atoms, and its marks are the means around their 10% and 90% points. Its count includes its share of the bonds, so a formally empty shell has one too.", "Energies are from the Fermi level, and states are counted down to −12 eV, or −17 for In 5s, In 5p, Sn 5s and Sn 5p. A shell may have gaps between its marks, so its centre is a mean and needn't be a level. Weight in a distant band can pull a mark far out, and the centre too.", "Densities of states are of both spins, and are converged to about 5%, except beside narrow peaks and in dips. Those at the Fermi level are averaged over about 0.1 eV, so beside a steep edge they take in its tail.", "The rest of the states lies in shells that aren't named, such as most elements' outer s, or in no orbital, as between the atoms. Most metals' empty p shells aren't projected on, so their neighbours' counts and shares take in part of that weight.", "The empty d shell of Sr is projected on for the shares, and not for the counts.", "The d shell of Sr is wide enough to take in part of the neighbours' states, so its weight at the Fermi level can be too high.", "These states are calculated without spin–orbit coupling, which would split In 5p and Sn 5p."], "structure": {"cell": {"a": 4.605, "c": 10.422}, "sites": [["Sr", "2d", "1/3", "2/3", 0.25], ["Pd", "2d", "1/3", "2/3", 0.5487], ["Pd", "2d", "1/3", "2/3", 0.951], ["In", "1a", 0, 0, 0], ["Sn", "1b", 0, 0, 0.5]], "relaxed_in": "r²SCAN", "starting_structure": "a calculated one from the Open Quantum Materials Database"}, "values": {"filled_shells": {"Pd 4d": {"electrons_per_atom": 9.5, "centre_eV": -2.91, "lower_mark_eV": -4.3, "upper_mark_eV": -1.8}, "In 5s": {"electrons_per_atom": 1.3, "centre_eV": -5.88, "lower_mark_eV": -7.2, "upper_mark_eV": -1.5}, "In 5p": {"electrons_per_atom": 2.3, "centre_eV": -2.54, "lower_mark_eV": -4.4, "upper_mark_eV": -0.3}, "Sn 5s": {"electrons_per_atom": 1.5, "centre_eV": -7.79, "lower_mark_eV": -8.8, "upper_mark_eV": -2.3}, "Sn 5p": {"electrons_per_atom": 3.1, "centre_eV": -2.79, "lower_mark_eV": -5.0, "upper_mark_eV": -0.3}}, "states_at_the_fermi_level_per_eV_per_atom": 0.47, "mean_states_per_eV_per_atom_in_ranges_from_the_fermi_level": {"−1.5 to 0 eV": 0.39, "−0.3 to 0 eV": 0.47, "0 to 0.3 eV": 0.48, "0 to 1.5 eV": 0.45}, "shares_at_the_fermi_level_percent": {"Pd 4d": 25, "Sn 5p": 20, "Sr 4d": 18, "In 5p": 17, "In 5s": 2, "Sn 5s": 1, "the rest": 18}, "states_at_the_fermi_level_per_eV_per_atom_of_its_element": {"Sr 4d": 0.34, "Pd 4d": 0.23, "In 5s": 0.061, "In 5p": 0.65, "Sn 5s": 0.032, "Sn 5p": 0.76}}, "ground_state": {"method": "r²SCAN", "program": "our DFT code", "energy_above_hull_meV_per_atom": 21, "magnetic_order": "none"}, "notes_on_the_results": {"notes": ["Within 1.5 eV of the Fermi level the density of states, per eV and atom and averaged over about 0.1 eV, is highest (0.53) at the upper end of that range. Within 1.5 eV of the Fermi level it is lowest (0.28) at −1.05 eV."]}, "run_times": {"this_property": ["Our DFT code, r²SCAN single point with density of states, 2 runs (8 atoms, 324 k-points, 2,023-point k-mesh for the density of states): 15 to 23 s each on 16 vCPUs (AMD EPYC).", "Of these, the runs added for the analysis of the shells (methods run: r²SCAN) used 6.1 vCPU-minutes.", "Of these, the runs added for the analysis of the Fermi level (methods run: r²SCAN) used 4.0 vCPU-minutes.", "A calculation may also rest on runs that weren't added for it."]}}